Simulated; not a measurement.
{"formula": "Rb5LiO2Se", "space_group": "P4/mmm", "property": "Bader charges", "method": {"name": "r²SCAN+rVV10, with Bader's analysis of the density", "program": "our DFT code", "known_error": "In our tests on over 100 crystals, our DFT code's and VASP's mean charges of an element differed by 0.01 e in the median, and by about 0.3 e at most, in perchlorates, where our DFT code's match a calculation with all the electrons."}, "notes": ["A Bader charge is not an oxidation state: in a salt it's usually smaller, and in an alloy it also counts how the atoms share the space.", "Our own script averages the atoms' charges, and gives any maximum of the density on a bond between two like atoms of a non-metal or metalloid to those atoms."], "caution": "The crystal's structure or ground state is in some doubt; see the notes after the results.", "structure": {"cell": {"a": 5.435, "c": 9.293}, "sites": [["Rb", "1a", 0, 0, 0], ["Rb", "4i", 0, 0.5, 0.2508], ["Li", "1b", 0, 0, 0.5], ["O", "2g", 0, 0, 0.3101], ["Se", "1c", 0.5, 0.5, 0]], "relaxed_in": "r²SCAN+rVV10", "starting_structure": "a calculated one from the Alexandria database"}, "values": {"mean_charges_e": {"Rb": 0.77, "Li": 0.85, "O": -1.59, "Se": -1.5}, "mean_basin_volumes_Å3": {"Rb": 28.8, "Li": 4.5, "O": 26.6, "Se": 49.5}}, "ground_state": {"method": "r²SCAN+rVV10", "program": "our DFT code", "energy_above_hull_meV_per_atom": 34, "magnetic_order": "none"}, "notes_on_the_results": {"notes": ["The basins leave out 8% of the cell, where the density is under 0.001 electrons per bohr³.", "The remaining notes are on the crystal's structure and ground state.", "At its size, the gap in r²SCAN+rVV10 is typically 20 to 40% too narrow, by our tests, and can be under half the real one."]}, "run_times": {"this_property": ["Our DFT code, r²SCAN+rVV10 single point with Bader charges (9 atoms, 150 k-points): 13 s on 4 vCPUs (AMD EPYC)."]}}